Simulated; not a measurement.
{"formula": "Sr2ScNpS6", "space_group": "P2_1/c", "property": "magnetic ordering temperature, exchange couplings and magnons", "method": {"name": "r²SCAN linear response, with a classical Monte Carlo", "program": "The DFT code and UppASD 6.0.2", "known_error": "Our tests had too few crystals with such spins to give its error."}, "notes": ["These values belong to the calculated collinear order, which may well not be the real one, and another order would have others.", "The spins are turned slightly, with all the electrons free to relax, and the energy is mapped on E = −Σ J e·e over pairs of unit vectors, so a positive J favours parallel spins.", "The response is on a k-mesh of 36 points, with 412 empty bands and a smearing of 0.05 eV.", "The Curie–Weiss temperature is much rougher than an ordering temperature, and can have the wrong sign where couplings compete.", "With the same couplings, quantum spins S would have mean-field and Curie–Weiss temperatures (S + 1)/S times as large as these classical ones.", "The remaining notes are on the crystal's structure and ground state.", "A partly filled 5f shell has several states in r²SCAN, and a calculation can end in one that is up to 0.1 eV per atom above the lowest, with another gap and another ranking of the magnetic orders.", "The ground state's moments on neptunium are the spins alone, without the orbital moments that spin–orbit coupling brings. The real moments on neptunium, and their order, may be quite different, or they may vanish.", "r²SCAN puts the filled 5f levels of neptunium too high and the empty ones too low, so the real gap may be much wider than r²SCAN's.", "With spin–orbit coupling a gap in r²SCAN is usually too narrow, so it needn't be nearer the real one than the gap without.", "r²SCAN can choose the wrong magnetic order, or give one to a crystal that really has none."], "caution": "Some of these results are doubtful; see the notes after them.", "values": {"neel_temperature_K": null}, "structure": {"cell": {"a": 6.801, "b": 7.277, "c": 11.96, "beta": 124.2}, "sites": [["Sr", "4e", 0.2228, 0.0792, 0.7487], ["Sc", "2a", 0, 0, 0], ["Np", "2d", 0.5, 0, 0.5], ["S", "4e", 0.1393, 0.1974, 0.4478], ["S", "4e", 0.2549, 0.6948, 0.4484], ["S", "4e", 0.3497, 0.0258, 0.2481]], "relaxed_in": "r²SCAN", "starting_structure": "a calculated one from the Alexandria database"}, "ground_state": {"method": "r²SCAN", "program": "dft", "energy_above_hull_meV_per_atom": 68, "magnetic_order": "antiferromagnetic"}, "notes_on_the_results": {"notes": ["Because of the f moments of Np, none of the figures below is given as a value.", "In this calculation it is an insulator. Its spins are Np 2.01 μB, with what they induce around them. Spin–orbit coupling is left out, and the functional describes the f moments of Np badly, so what follows may be far from the truth.", "The chief couplings in meV, each with the first atom's number of such neighbours and how their spins lie: Np–Np +0.69 (1 at 6.80 Å, opposed), +0.19 (1 at 6.80 Å, opposed), −0.36 to −0.11 (4 at 7.00 Å, half opposed), +1.01 (1 at 7.04 Å, parallel), −0.28 (1 at 7.04 Å, opposed), +0.04 (2 at 7.04 Å, half opposed), +0.15 (1 at 7.28 Å, opposed), −0.06 (1 at 7.28 Å, opposed), −0.89 (0.5 at 9.89 Å, parallel), −0.30 (1.5 at 9.89 Å, parallel), −0.44 to −0.07 (4 at 9.96 Å, parallel).", "All of one atom's couplings add up to: Np −0.76 meV. In such a sum each counts as positive where it favours this order. The model fades them out between 7 and 14 Å, and each sum is of the faded ones, though the chief couplings are given whole. Pairs that the crystal's symmetry relates have different couplings in this order, which no Heisenberg model on a rigid lattice would give. The couplings are therefore averaged, and then add up to: Np −2.36 meV. In the model, parallel spins lie 0.97 meV per spin below this order, with the structure held.", "Cooled in UppASD, the model ends in another collinear order, 2.3 meV per spin below this order. In that state the Np–Np pairs at 9.89 Å that are parallel in this order have a mean cosine of −1.00, and the Np–Np pairs at 9.96 Å that are parallel in this order have a mean cosine of −1.00. That is for the averaged couplings. With those that were calculated, a small turn lowers this order's energy markedly, so a canted state or another order may lie lower.", "In a classical Monte Carlo (UppASD) the cooled state orders at 5.7 K, against 8.5 K in mean field. That state isn't the collinear order that was calculated. Couplings from small turns may not hold so far from the calculated order, so they suggest only that turning some spins would lower it. The order's stiffness depends on distant couplings, which fade out of the model between 7 and 14 Å, so the Monte Carlo's figure is rough. The Curie–Weiss temperature is −1.6 K for these classical spins.", "In our tests this response put near neighbours' couplings up to about 4 meV too far in favour of the order that it started from. With couplings as weak as these, that can decide whether the order is stable, and raise its temperature and its magnons' energies and speeds.", "The remaining notes are on the crystal's structure and ground state.", "The ground state's band edges weren't searched for again with spin–orbit coupling, so its gap with that may be too wide."]}, "run_times": {"this_property": ["r²SCAN single point (40 atoms, 16 k-points, spin-polarised, light settings): 2.3 min on 16 vCPUs (Intel Xeon).", "r²SCAN single point with exchange couplings (40 atoms, 36 k-points, spin-polarised): 49 min on 32 vCPUs (Intel Xeon).", "UppASD, classical Heisenberg Monte Carlo temperature scan with the model's ground state (4 spins and 92 couplings per cell, supercells of some thousands of spins): 20 s on 16 vCPUs (Intel Xeon).", "Together these used 27 vCPU-hours."]}}